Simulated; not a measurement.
{"film": "amorphous In–Ga–Zn oxide (In:Ga:Zn = 4:2:3)", "defect": "an added water molecule", "series": "Water molecules in amorphous In–Ga–Zn oxide (In:Ga:Zn = 4:2:3), from site to site", "method": "Plane-wave PAW DFT in our DFT code, at the one k-point (¼, ¼, ¼) and at the film's own fixed lattice. r²SCAN found the structures, with the middle of a smooth cutoff at 330 eV in the searches and then at 540 eV. HSE06, DD-PBE0 and HISS are single points at those structures, at 510 eV. DD-PBE0 has 1/ε∞ = 0.267 of exact exchange, by the film's calculated ε∞, and HISS is a double range-separated hybrid. An even number of electrons was relaxed without spin, and then tested for a lower magnetic state in r²SCAN, but not in the hybrids. \"HSE06, relaxed\" is no single point, but has each structure converged again in HSE06. At each charge DFT relaxed starting structures about the site. Where a first round of those gave a form of the wanted sort, with an even number of electrons, a learned potential proposed more. The lowest form of that sort was taken, which needn't be the lowest in the cell. Where hops were searched, it then settled, step by step, into any lower minimum that it reaches with its charge kept, either over less than 0.2 eV or, if that minimum is no hop away, by a way no higher than its lowest hop. The film wasn't annealed about it. Only the neutral molecule was searched, whole or split into two hydroxyls. For those, each H in turn was also tried on every O within 6 Å of the chosen one, so they needn't be neighbours. The first starts lay within about 3.5 Å of the chosen O, and were followed wherever they relaxed to. No dispersion correction was added, which would lower a molecule's energy in the film. Its turning and rattling are treated as harmonic vibrations, which is crude in a wide void. A formation energy counts from the free molecule at rest. The edges are from a 2×2×2 mesh through Γ. Electrons that spread over more than a quarter of the atoms are the band's, and give no value. Atoms' charges and spins, lengths and harmonic wavenumbers are r²SCAN's, the last with all but the defect's own atoms held. A free energy adds the ideal gases, those atoms' modes and an O₂'s spin states, less the chosen O's three modes for each O of the film that those atoms include or replace, and no other change in the film's vibrations or edges. To see whether the glass itself had relaxed, each of r²SCAN's forms was undone and relaxed, which can miss a gain. A form one hop away wasn't, and may include one. It's the end of a hop that was recorded, and others may end lower. In, Ga and Zn count as bonded to O, F or N within 2.65, 2.35 and 2.5 Å, and to Cl within 0.35 more. Two anions are bonded within 2.1 Å, or 2.3 with Cl. A metal's count of O leaves out an added O₂. Its bond to O is broken or made if it passes that length by 0.15 Å on both sides. Coordinates are in Å from the middle of the defect's anions, or from the O that has most of a lone hole, as are a form's distances to the chosen site and to other forms. The film's change leaves out any atom that is added or taken out, with its bonds.", "film's_making": "The film is modelled by 6 cubic, periodic and stoichiometric cells of 168 atoms, with no surface and no hydrogen of their own. A learned potential cooled each from a melt, at 10 K/ps from 1,900 to 700 K, at no pressure. 2 more of this film's cells were dropped for beginning to crystallise. r²SCAN relaxed the cells to zero pressure, though a cube keeps a shear stress of about 1 GPa, and aged them: it put a vacancy (neutral, and +2) or a proton at each O, or a hydride beside each metal atom, relaxed, undid that and relaxed again, and kept any form that was over 0.04 eV lower with no O–O or metal–metal bond. A wider search can still find lower ones. A sputtered or ALD film isn't made so, and its structure may differ.", "known_errors": "At 30 sites of ten such defects in three compositions, r²SCAN's search was repeated with up to twice the starts and other random shakes. Of their 55 forms, 51 kept their energy within 0.05 eV. The other four differed by 0.3 to 0.5 eV (20 to 35% of r²SCAN's mean gap), two each way, so a search can miss a lower form. In cells four times as large, relaxed again in r²SCAN at the lower cutoff and with no new search, 55 formation energies moved by 0.13 eV, and 39 levels by 0.12 (root mean squares; both about 9% of that gap). Those of charged added O, of two holes and of two trapped electrons moved by up to 0.5. At the same structures, 16 r²SCAN levels differed in VASP by 0.04 eV, and 47 formation energies by 0.08 (root mean squares; 3 and 6% of that gap).", "lab_check": "No energy or level of this defect in an amorphous film was compared with a measurement, so those and their trends with composition are unchecked. In crystals, the enthalpies of making Zn(OH)₂, GaOOH and In(OH)₃ from their metals' oxides and water vapour were compared with measured ones, at 298 K and with r²SCAN's harmonic modes. HSE06's were 20% off (0.14 eV for each H₂O; a root mean square), within our bar of 0.2 eV, DD-PBE0's 19%, HISS's 18% and r²SCAN's 6%. HSE06's changes between metals were off by 97% of the measured changes (0.2 eV), which misses our bar of 50%, mostly as it binds GaOOH's water too weakly. The other hybrids' were about as far off, and r²SCAN's by 25%.", "cell": {"atoms": "In32 Ga16 Zn24 O96", "side_Å": 12.91, "film's_density_g/cm³": 6.04}, "site": "cell 5, site 77, an O that was chosen beside its cell's widest void", "cell's_gap_eV": {"r²SCAN": 1.12, "HSE06": 2.2, "DD-PBE0": 3.06, "HISS": 3.15, "HSE06, relaxed": 2.27}, "charges": [{"charge": "0", "starting_structures": "172", "it_is": "two hydroxyls", "its_anions": [{"atom": "O", "its_metals_(and_how_many_O_each_has)": "Zn at 2.02 Å (4 O), In at 2.18 Å (6 O), In at 2.43 Å (6 O)", "Bader_charge_e": -1.29}, {"atom": "O", "its_metals_(and_how_many_O_each_has)": "Zn at 2.01 Å (5 O), Zn at 2.07 Å (6 O), In at 2.42 Å (7 O)", "Bader_charge_e": -1.28}], "hydrogen": [{"nearest_O_Å": 0.984, "next_O_Å": 1.78, "between_those_O_Å": 2.73, "nearest_O's_metals": "Zn at 2.01 Å (5 O), Zn at 2.07 Å (6 O), In at 2.42 Å (7 O)", "other_H_Å": 7.952, "Bader_charge_e": 0.61}, {"nearest_O_Å": 0.999, "next_O_Å": 1.69, "between_those_O_Å": 2.69, "nearest_O's_metals": "Zn at 2.02 Å (4 O), In at 2.18 Å (6 O), In at 2.43 Å (6 O)", "other_H_Å": 7.952, "Bader_charge_e": 0.61}], "from_the_chosen_site_Å": 5.58, "film's_change": {"furthest_move": "Zn by 0.69 Å", "move_over_0.5_Å": "1 Zn", "bonds_broken": "2 In–O and 1 Zn–O", "bonds_made": "2 In–O"}, "atoms_within_3.5_Å_xyz": "O -0.54 -0.80 0.76; O 1.52 0.37 -0.55; Zn -1.96 0.44 0.30; In 1.29 0.05 1.58; In 0.58 -1.64 -1.08; In 0.39 1.60 -1.77; O -1.17 2.12 -0.46; O -0.20 -0.29 -2.68; O 0.48 1.96 1.87; O -1.48 -2.54 -1.35; In -1.25 -1.62 2.65; O -3.23 -0.27 -1.02; Ga -0.76 3.21 1.06; O 1.47 -3.16 0.22; O 0.80 -1.30 3.14", "its_own_atoms'_wavenumbers_cm⁻¹": [3348, 3060, 1160, 1079, 1048, 912, 463, 455, 377, 344, 269, 258], "formation_energy_eV": {"r²SCAN": -0.88, "HSE06": -0.53, "DD-PBE0": -0.55, "HISS": -0.61, "HSE06, relaxed": -0.53}, "to_add_for_a_free_energy_eV": {"against": "0.01 bar of H₂O", "100 °C": 0.87}, "lowest_form_of_the_other_sort": {"it_is": "a whole molecule", "its_anions": [{"atom": "O", "its_metals_(and_how_many_O_each_has)": "Zn at 2.13 Å (6 O), In at 2.57 Å (7 O)", "Bader_charge_e": -1.24}], "hydrogen": [{"nearest_O_Å": 0.963, "next_O_Å": 2.42, "between_those_O_Å": 3.01, "nearest_O's_metals": "Zn at 2.13 Å (6 O), In at 2.57 Å (7 O)", "other_H_Å": 1.598, "Bader_charge_e": 0.57}, {"nearest_O_Å": 1.048, "next_O_Å": 1.44, "between_those_O_Å": 2.48, "nearest_O's_metals": "Zn at 2.13 Å (6 O), In at 2.57 Å (7 O)", "other_H_Å": 1.598, "Bader_charge_e": 0.65}], "from_the_chosen_site_Å": 2.49, "film's_change": {"furthest_move": "In by 0.48 Å", "bonds_broken": "2 In–O", "bonds_made": "1 In–O"}, "its_own_atoms'_wavenumbers_cm⁻¹": [3776, 2212, 1606, 1165, 665, 510, 337, 272, 258], "formation_energy_eV": {"r²SCAN": -0.47, "HSE06": -0.14, "DD-PBE0": -0.18, "HISS": -0.3, "HSE06, relaxed": -0.15}, "to_add_for_a_free_energy_eV": {"against": "0.01 bar of H₂O", "100 °C": 0.82}}}], "two_hydroxyls_over_the_whole_molecule_eV": {"r²SCAN": -0.41, "HSE06": -0.38, "DD-PBE0": -0.38, "HISS": -0.31, "HSE06, relaxed": -0.38}, "note_on_the_runs": "A run of rough relaxations has up to four, with the time of all and the steps of the longest.", "run_times": ["rough r²SCAN relaxations of a search, in our DFT code, 46 runs (168 to 171 atoms): 104 to 1,827 s each on 4 vCPUs (AMD EPYC, Intel Xeon).", "relaxations with a learned potential, and not DFT (171 atoms): 10 s on one shared H100.", "r²SCAN relaxation and single point, in our DFT code, 4 runs (168 to 171 atoms): 208 to 631 s each on 8 vCPUs (AMD EPYC, Intel Xeon).", "single points in HSE06, DD-PBE0, HISS, with the search for lower states, in our DFT code, 2 runs (171 atoms): 55 to 75 s each on one H100.", "HSE06 relaxation and single point, in our DFT code, 2 runs (171 atoms): 24 to 27 s each on one H100.", "r²SCAN force constants by finite differences, in our DFT code, 3 runs (168 to 171 atoms): 168 to 1,746 s each on 8 vCPUs (AMD EPYC, Intel Xeon).", "the molecule H₂O in each method, with its modes, in our DFT code (3 atoms): 161 s on 8 vCPUs (AMD EPYC).", "rough r²SCAN relaxations of a search, in our DFT code (168 atoms): 48 s on 8 vCPUs (AMD EPYC).", "single points in HSE06, DD-PBE0, HISS, with the search for lower states, in our DFT code (168 atoms): 76 s on one H200.", "HSE06 relaxation and single point, in our DFT code (168 atoms): 23 s on one H200.", "single points in r²SCAN, HSE06, DD-PBE0, HISS, with the search for lower states, in our DFT code (168 atoms): 124 s on one H200.", "single points in HSE06, with the search for lower states, in our DFT code (168 atoms): 43 s on one H200."]}